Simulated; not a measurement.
{"formula": "PrOs2B2", "space_group": "Fddd", "property": "Mössbauer parameters", "of": {"nucleus": "189Os"}, "method": {"name": "r²SCAN", "program": "our DFT code", "known_error": "These runs use's own PAW data, which differ from the ground state's."}, "notes": ["The parameters are for atoms at rest. Velocities are for the γ ray of 36.2 keV. The coupling is eQVzz, for the ground level's tabulated quadrupole moment Q of +860 mb (Stone, IAEA, INDC(NDS)-0833, 2021).", "The isomer shift is against a source of ¹⁸⁹Ir, from the density at the nucleus by a straight line that is fitted to the measured shifts of 5 sites. So few sites, none of them in an alloy, make the known error itself unsure, and three of them are complex ions, which we calculated in salts of our own choice. We haven't compared this nucleus's calculated couplings with measured ones. Any hyperfine field from the 4f moments of Pr is left out.", "Spin–orbit coupling is left out, which can move the gradients at and beside Os. In our tests it moved some heavy elements' by next to nothing, and Bi's in Bi₂Se₃ by over half.", "The remaining notes are on the crystal's structure and ground state.", "Pr is calculated as trivalent, with its 4f electrons held in the core, so their moment and levels are left out. Its PAW file is pslibrary's, regenerated with an added f projector that was set by agreement with VASP.", "The ground state's values with spin–orbit coupling are our DFT code's without it, plus the changes that VASP finds in r²SCAN, since our DFT code can't add it with our PAW files that hold 4f electrons in the core."], "values": {"sites": {"Os": {"isomer_shift_mm_per_s": -0.87, "quadrupole_coupling_mm_per_s": 24.76, "Vzz_1e21_V_per_m2": 34.8, "asymmetry": 0.49, "Vzz_axis": "at 64° to its shortest bond (to B)"}}}, "structure": {"origin_choice": 2, "cell": {"a": 6.591, "b": 9.169, "c": 10.071}, "sites": [["Pr", "8a", 0.125, 0.125, 0.125], ["Os", "16g", 0.125, 0.125, 0.4886], ["B", "16f", 0.125, 0.4414, 0.125]], "relaxed_in": "r²SCAN", "starting_structure": "a calculated one from the Materials Project"}, "ground_state": {"method": "r²SCAN", "program": "our DFT code", "energy_above_hull_meV_per_atom": 0, "magnetic_order_without_4f_moments": "none"}, "notes_on_the_results": {"notes": ["By Löwdin's projections in our DFT code, Os's d orbitals hold 6.94 electrons, and dxy + dx²−y² − (dxz + dyz)/2 − dz² is −0.22, with z along the axis of Vzz. These counts move charge from anions to cations, so they compare only between sites with like neighbours, and to about 0.03 electron. A positive imbalance makes Vzz more positive, but uneven p orbitals, which aren't counted, often outweigh it."]}, "run_times": {"this_property": ["Our DFT code, r²SCAN single point with electric field gradients (10 atoms, 2,592 k-points): 71 s on 4 vCPUs (Intel Xeon).", "Our DFT code, r²SCAN single point with electric field gradients on a coarser k-mesh as a check (10 atoms, 11×11×11 k-mesh): 34 s on 4 vCPUs (Intel Xeon).", "Our DFT code, r²SCAN single point (10 atoms, 576 k-points): 24 s on 4 vCPUs (AMD EPYC).", "Together these used 8.6 vCPU-minutes."]}}